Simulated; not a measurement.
{"formula": "Li2InGaO4", "space_group": "P2/m", "property": "relaxed structure and formation energy", "method": {"name": "r²SCAN", "program": "dft", "known_error": "On oxides and halides in our tests, it missed measured formation enthalpies by 0.07 eV per atom and volumes by 1% on average. Its competing phases and elements may have used any of our builds. Put on one zero, their energies agreed within 0.13 meV per atom in nine of ten, but about one magnetic run in fifty ended in another state."}, "notes": ["A learned potential took the relaxation's first steps, and DFT finished it. No distortion of lower symmetry was looked for, except any that an order of spins or orbitals brings, so the crystal may be unstable against one.", "The hull is built from a list of measured and predicted phases of these elements, in the same method. Most of those were relaxed by a learned potential and then loosely by DFT, which in a few left the potential's cell as it was.", "A label such as Li1 counts that element's sites, in the structure's order.", "The formation energy is relative to bcc Li, tetragonal In, α-Ga and O₂ molecules.", "Our list of phases has no other structure of this formula, so none was compared.", "The gap in r²SCAN is typically 20 to 30% too narrow, by our tests."], "values": {"formation_energy_eV_per_atom": -2.016, "energy_above_hull_meV_per_atom": 67, "cohesive_energy_eV_per_atom": 4.49, "band_gap_eV": 3.57, "gap_is_direct": true, "least_direct_gap_eV": 3.57, "density_g_per_cm3": 5.52, "volume_Å3_per_atom": 9.86, "magnetic_order": "none", "dimensions_of_bonding": 3, "is_polar": false, "nearest_neighbours_Å": {"Ga–O": 2.01, "Li–O": 2.14, "In–O": 2.15}, "neighbours": {"Li1": "6 O (4 at 2.23 and 2 at 2.30 Å) [LiO₆ octahedron, angles 86 to 94°]", "Li2": "6 O (4 at 2.14 and 2 at 2.15 Å) [LiO₆ octahedron, angles 84 to 96°]", "In": "6 O (4 at 2.15 and 2 at 2.16 Å) [InO₆ octahedron, angles 83 to 97°]", "Ga": "6 O (2 at 2.01 and 4 at 2.05 Å) [GaO₆ octahedron, angles 84 to 96°]", "O1": "1 Ga at 2.01 Å, 3 Li (2 at 2.14 and 1 at 2.30 Å) and 2 In at 2.15 Å", "O2": "2 Ga at 2.05 Å, 3 Li (1 at 2.15 and 2 at 2.23 Å) and 1 In at 2.16 Å"}, "shortest_distances_of_other_pairs_Å": {"Li–In": 3.01, "Li–Ga": 3.01, "Li–Li": 3.04, "In–In": 3.04, "Ga–Ga": 3.04, "In–Ga": 3.06}, "lowest_mixture_of_other_formulas": [{"formula": "LiGaO2", "space_group": "Pna2_1", "share_of_atoms": 0.5, "formation_energy_eV_per_atom": -2.217, "structure_is_from": "the Materials Project"}, {"formula": "LiInO2", "space_group": "I4_1/amd", "share_of_atoms": 0.5, "formation_energy_eV_per_atom": -1.95, "structure_is_from": "the Materials Project"}], "energy_above_that_mixture_meV_per_atom": 67}, "structure": {"cell": {"a": 5.212, "b": 3.042, "c": 5.299, "beta": 110.08}, "sites": [["Li", "1a", 0, 0, 0], ["Li", "1f", 0, 0.5, 0.5], ["In", "1e", 0.5, 0.5, 0], ["Ga", "1g", 0.5, 0, 0.5], ["O", "2m", 0.2667, 0, 0.7323], ["O", "2n", 0.2707, 0.5, 0.2714]], "relaxed_in": "r²SCAN", "before_relaxation": {"source": "a calculated one from the Alexandria database", "space_group": "P2/m", "cell": {"a": 5.291, "b": 3.085, "c": 5.364, "beta": 109.9}, "sites": [["Li", "1a", 0, 0, 0], ["Li", "1f", 0, 0.5, 0.5], ["In", "1e", 0.5, 0.5, 0], ["Ga", "1g", 0.5, 0, 0.5], ["O", "2m", 0.2663, 0, 0.7331], ["O", "2n", 0.2703, 0.5, 0.2711]]}}, "notes_on_the_results": {"notes": ["Through its 6 O, Li1 shares edges with 6 Li, 4 In and 2 Ga, and corners with 6 Ga. Through its 6 O, Li2 shares edges with 6 Li, 2 In and 4 Ga, and corners with 6 In. Through its 6 O, In shares edges with 6 Li, 2 In and 4 Ga, and corners with 6 Li. Through its 6 O, Ga shares edges with 6 Li, 4 In and 2 Ga, and corners with 6 Li.", "No moments survive from a start with parallel spins.", "The band gap is direct, at Γ."]}, "run_times": {"relaxation_and_ground_state": ["The learned potential PET-MAD, first guess at the structure, which DFT may not use (8 atoms): 14 s on 4 vCPUs (AMD EPYC).", "r²SCAN single point, 2 runs (8 atoms): 9 s (120 k-points, spin-polarised) and 14 s (432 k-points) on 4 vCPUs (Intel Xeon).", "r²SCAN relaxation (8 atoms, 120 k-points, 5 steps): 13 s on 4 vCPUs (Intel Xeon).", "r²SCAN single point with band energies, 2 runs (8 atoms, 120 k-points): 7 s (bands at 10 k-points) and 13 s (bands at 218 k-points) on 4 vCPUs (Intel Xeon).", "Together these used 4.7 vCPU-minutes."]}}